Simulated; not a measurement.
{"step": "Ti(NH)Cl4* → Ti(NH)Cl3* + Cl*", "face": "TiN(100)", "about": "Part of a network of reactions for the thermal atomic layer deposition of TiN on itself. The slab was cut from the crystal at rev-vdW-DF2's lattice (a = 4.230 Å), and is 6.4 Å thick, with its lowest 50% of atoms held and N and Ti outermost. In rev-vdW-DF2 it had the lowest surface energy of 6 endings with the film's own formula, of 6 low-index faces that aren't polar, each in its smallest cell. In rev-vdW-DF2's tests of this slab with Cl, CO and an adatom, a finer k-mesh than the energies' moved an energy of adsorption by up to 0.03 eV (1.4%), a wider cell (where the site was the same) by 0.010 eV (0.5%), and more held layers by 0.12 eV (6.2%), where the percentages are of those energies' mean size. Its low work function can bring the program's warning of density in the vacuum, but 7.5 Å more vacuum moved the energies of NH₃, NH₂ and Br by under 0.001 eV (0.1% of their binding). Vibrations are taken on a rigid slab, so by the reduced mass the stretch of a bond to one of its N, other than H's, can be a quarter or more too low.", "method": "Plane-wave PAW DFT in our DFT code. rev-vdW-DF2 made the structures and vibrations, from starts that learned potentials proposed, and r²SCAN+rVV10, optB88-vdW and RPBE are single points on those structures. optB88-vdW is close kin to rev-vdW-DF2, so their agreement shows little, and RPBE has no dispersion, so it binds large fragments too weakly. A star marks what is adsorbed. Each fragment is alone in its cell on a clean face, where a film that grows is crowded and rough. Energies are electronic, with no zero-point energy unless they say so. The slab is Ti48N48, with its lowest 48 atoms held, in a cell of 1.07 nm² by 25 Å, with a dipole correction. Its k-mesh is 2×2 shifted for structures and 3×3 for energies, which are extrapolated from a Gaussian smearing of 0.2 eV. Each energy had a search for lower electronic states. rev-vdW-DF2's also tested for a magnet, and the other methods have spin only where it found one. Wavenumbers are with the slab held still, so by the reduced mass the stretch of a bond to one of its atoms is too low, by up to about half where that atom is much the lighter. Reactants and products are each at their lowest found, and apart, from runs that aren't among those timed here. Atoms count as bonded within 1.22 times the sum of their covalent radii plus 0.1 Å, and hollows of different stacking aren't told apart.", "search": "The learned potential PET-MAD began 18 scans and 40 guesses with the bonds half made, and refined the lowest, which it also tried at 24 other places. Another learned potential climbed from 32 copies of the lowest tops. DFT tried 2 of the lowest paths, and a lower one may exist. Moves between sites and conformers are taken to be faster than the step. One calculator jumped between all these structures, which is the likely cause of any warning on its trajectory's energy.", "known_errors": ["Against 15 barriers of small molecules on Ru, Rh, Ir and NiAl, derived from measurements (three are those of functionals that match molecular beams, one of them RPBE), the mean absolute error was 0.41 eV (46% of the mean size) in rev-vdW-DF2, 0.50 (55%) in r²SCAN+rVV10, 0.35 (39%) in optB88-vdW and 0.16 (18%) in RPBE. On average rev-vdW-DF2 put the 7 from the gas 0.56 eV (77%) too low, the 5 splittings on the surface 0.29 eV (31%) too low and the 3 recombinations 0.28 eV (22%) too high. In rev-vdW-DF2, 29 differences between them of over 0.2 eV (0.87 on average) were 58% off, and 86% had the right sign. So rev-vdW-DF2 missed our pass mark (0.2 eV and 25%, with differences under 50% off and 85% right in sign). RPBE met it. Trends between faces are barely tested. No measured case had a halogen, a precursor or a large ligand, or was on Mo or a silicide.", "In all 26 whole reactions that were checked against tabulated enthalpies (of metal halides, carbonyls and RuO₄), all four methods put the way from the gaseous precursor to the film too far uphill, by a mean 1.6 to 1.9 eV a molecule (47% to 57% of the mean size). Their spread doesn't show this error, and how it's shared among the steps is unknown.", "A random 162 steps were searched again on PET-MAD alone, about three times as hard and from another seed. In rev-vdW-DF2 its top was over 0.1 eV lower (about 14% of a typical barrier) in 24, and that much higher in 11. Only 10 of the lower ones were converged saddles that lead to the products, and those were at most 0.5 eV lower.", "As a test of the program alone, VASP made r²SCAN+rVV10 single points on the same structures for 1099 steps of smaller fragments without spin. Its barriers differed from our DFT code's by a mean 0.004 eV (0.6% of their mean size), and by at most 0.03."], "outcome": "The top is a saddle that was converged on DFT's forces, with a negative curvature along its mode. DFT relaxations from its two sides gave the structures before and after it. Those could stop at 0.05 eV/Å, so either may be a shelf and no true minimum.", "top_above_the_reactants_eV": {"rev-vdW-DF2": 0.5, "r²SCAN+rVV10": 0.56, "optB88-vdW": 0.5, "RPBE": 0.45, "range": "0.11 eV, 22% of their mean size (0.06 eV without RPBE)"}, "reaction_energy_eV": {"rev-vdW-DF2": -0.73, "r²SCAN+rVV10": -0.81, "optB88-vdW": -0.75, "RPBE": -0.71, "range": "0.10 eV, 13% of their mean size (0.08 eV without RPBE)", "signs": "agree"}, "rates": {"about": "By transition-state theory, at kT/h over the highest in free energy of the top and the two sides, with no tunnelling, diffusion or count of equivalent paths. Where two fragments meet, a constant is per site, and is to be multiplied by both coverages. The adsorbate's atoms vibrate harmonically on a rigid slab, with imaginary modes and those under 50 cm⁻¹ raised to that, which understates the entropy of what is loosely bound.", "°C": [200, 300, 400], "forward": {"rev-vdW-DF2_zero_point_change_to_the_top_eV": -0.01, "rev-vdW-DF2_prefactor_over_the_top_at_300_°C_per_s": "5.2e+12", "log10_rate_constant_per_s": {"rev-vdW-DF2": [7.4, 8.4, 9.0], "r²SCAN+rVV10": [6.9, 7.9, 8.6], "optB88-vdW": [7.5, 8.4, 9.1], "RPBE": [8.0, 8.8, 9.4], "range": [1.1, 0.9, 0.8], "range_without_RPBE": [0.6, 0.5, 0.5]}}, "backward": {"rev-vdW-DF2_zero_point_change_to_the_top_eV": 0.0, "rev-vdW-DF2_prefactor_over_the_top_at_300_°C_per_s": "4.6e+12", "log10_rate_constant_per_s": {"rev-vdW-DF2": [-0.5, 1.8, 3.4], "r²SCAN+rVV10": [-1.9, 0.7, 2.5], "optB88-vdW": [-0.6, 1.7, 3.3], "RPBE": [0.3, 2.5, 4.0], "range": [2.2, 1.8, 1.5], "range_without_RPBE": [1.4, 1.1, 0.9]}}}, "in_rev-vdW-DF2": {"apart": {"Ti(NH)Cl4*": "Ti to 1 N and 4 Ti; Cl to 1 Ti (×3); N to 1 Ti", "Ti(NH)Cl3*": "Ti to 1 N and 4 Ti; Cl to 1 Ti (×3); N to 1 Ti", "Cl*": "Cl to 1 Ti"}, "along_the_path": {"before": {"eV_against_the_top_on_the_structures_mesh": -0.52, "parting_Ti1–Cl3_Å": 2.62, "bonded": "Ti to 1 N and 4 Ti; Cl to 1 Ti (×3); N to 1 Ti"}, "top": {"eV_against_the_top_on_the_structures_mesh": 0.0, "parting_Ti1–Cl3_Å": 3.79, "bonded": "Ti to 1 N and 3 Ti; Cl to 1 Ti (×2); Cl to 2 Ti; N to 1 Ti"}, "after": {"eV_against_the_top_on_the_structures_mesh": -0.23, "parting_Ti1–Cl3_Å": 5.08, "bonded": "Ti to 1 N and 3 Ti; Cl to 1 Ti (×3); N to 1 Ti"}}, "at_the_top": {"bonds_to_the_slab_Å": {"Ti1–N(s)": [2.17], "Ti1–Ti(s)": [2.92, 3.2, 3.24], "Cl2–Ti(s)": [2.45], "Cl3–Ti(s)": [2.6, 2.74], "Cl5–Ti(s)": [2.44], "N6–Ti(s)": [2.0]}, "own_bonds_Å": {"Ti1–Cl2": 2.43, "Ti1–Cl4": 2.26, "Ti1–Cl5": 2.42, "Ti1–N6": 1.81, "N6–H7": 1.02}, "bader_charge_e": -1.47, "bader_charges_e": {"Ti1": 1.86, "Cl2": -0.64, "Cl3": -0.67, "Cl4": -0.56, "Cl5": -0.63, "N6": -1.22, "H7": 0.39}, "work_function_eV": {"clean": 3.17, "with_it": 5.32}, "d_band_centre_of_the_bonded_atoms_when_clean_eV": 0.79, "largest_move_of_a_slab_atom_Å": 0.24, "wavenumbers_cm-1": "28i 44 77 90 97 135 139 156 176 213 233 238 242 259 317 390 462 475 648 718 3412", "structure_Å": "Ti1 0.00 0.00 2.34; Cl2 0.02 -2.43 2.43; Cl3 -3.78 0.34 2.23; Cl4 -0.30 -0.05 4.58; Cl5 -0.77 2.29 2.40; N6 1.77 0.31 2.08; H7 2.50 0.43 2.78; Ti(s) 0.11 -2.22 -0.01; Ti(s) 1.82 0.31 0.08; Ti(s) -0.72 2.03 -0.02; N(s) -0.31 -0.09 0.20; Ti(s) -4.84 1.12 -0.02; Ti(s) -2.46 -0.50 -0.02"}}, "run_times": ["a search for a fragment's poses with the learned potential PET-MAD (103 atoms): 474 s on 16 vCPUs (Intel Xeon).", "a search for a step's saddles with the learned potential PET-MAD (103 atoms): 498 s on 16 vCPUs (AMD EPYC).", "rev-vdW-DF2 search for a saddle and its ends in our DFT code, with the learned potential PET-MAD choosing the steps (103 atoms): 741 s on 16 vCPUs (AMD EPYC).", "rev-vdW-DF2 relaxation of a slab in our DFT code (96 atoms): 72 s on 16 vCPUs (Intel Xeon).", "rev-vdW-DF2 single point on a slab in our DFT code, with a search for lower electronic states, 3 runs (96 to 103 atoms): 53 to 1,019 s each on 16 vCPUs (AMD EPYC, Intel Xeon).", "r²SCAN+rVV10 single point on a slab in our DFT code, with a search for lower electronic states, 2 runs (96 to 103 atoms): 141 to 254 s each on 16 vCPUs (AMD EPYC, Intel Xeon).", "optB88-vdW single point on a slab in our DFT code, with a search for lower electronic states, 2 runs (96 to 103 atoms): 53 to 182 s each on 16 vCPUs (AMD EPYC, Intel Xeon).", "RPBE single point on a slab in our DFT code, with a search for lower electronic states, 2 runs (96 to 103 atoms): 59 to 125 s each on 16 vCPUs (AMD EPYC, Intel Xeon).", "searches for saddles and their ends with a learned potential, and not DFT (103 atoms): 22 s on one shared H100.", "rev-vdW-DF2 force constants of an adsorbate by finite differences in our DFT code, 2 runs (103 atoms): 248 to 1,326 s each on 16 vCPUs (AMD EPYC, Intel Xeon)."]}